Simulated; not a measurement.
{"formula": "BiPd2O4", "space_group": "P-1", "property": "Seebeck coefficient against doping and temperature", "of": {"carriers": "electrons"}, "method": {"name": "Boltzmann equation at a constant relaxation time, on HSE06's bands with spin–orbit coupling, as our own script fitted them to its levels and r²SCAN's", "program": "The DFT code and BoltzTraP2 26.3.1", "known_error": "In our tests on five undoped semimetals at 300 K, it had the wrong sign in two, and missed the measured coefficients by 8 to 79 μV/K, while it gave another, Fe₂VAl, a false gap of about 1 eV. In later tests with the DFT code on ScAs and WSi₂, whose bands overlap by over 1 eV, it had the right signs, and missed their small coefficients by up to 7 μV/K. Our only test on a doped crystal whose bands overlap by over 0.1 eV in r²SCAN was Cu₃SbSe₄, which is really a semiconductor, and there it missed measured coefficients by up to 370 μV/K."}, "notes": ["BoltzTraP2 interpolated the bands from 661 k-points that symmetry leaves distinct, and misses further points near the edges by about 2 meV.", "Each mass is that of one parabolic band with as many electrons and the same conductivity or Seebeck coefficient. Those are of the electrons alone, and count the undoped crystal's own among them.", "The values without an axis are for grains of all orientations side by side. In so low a symmetry the axes are the conductivity's principal ones, which are found anew at each doping and temperature.", "While one sign of carrier conducts, the coefficient depends on how the relaxation time changes with energy, and not on its length. The second set of values has scattering in proportion to the density of states, which in doped crystals missed measurements by more, nearly always falling short, and sometimes had the wrong sign.", "The highest power factor is sought among the dopings of 10¹⁷ to 10²¹ per cm³ that give the coefficient the carriers' own sign, and leave the Fermi level within 0.5 eV of the gap.", "Doping only moves the Fermi level in the static crystal's bands, which is crude at 10²¹ per cm³. Phonon drag and polarons are left out, and whether the crystal can be so doped or so heated isn't calculated."], "caution": "Some of these results are doubtful; see the notes after them.", "structure": {"cell": {"a": 5.735, "b": 6.07, "c": 6.44, "alpha": 114.6, "beta": 95.96, "gamma": 111.5}, "sites": [["Bi", "2i", 0.3594, 0.7409, 0.6488], ["Pd", "1a", 0, 0, 0], ["Pd", "1b", 0, 0, 0.5], ["Pd", "1c", 0, 0.5, 0], ["Pd", "1e", 0.5, 0.5, 0], ["O", "2i", 0.0172, 0.3676, 0.2445], ["O", "2i", 0.141, 0.8962, 0.2273], ["O", "2i", 0.3355, 0.3615, 0.6462], ["O", "2i", 0.3746, 0.1456, 0.9916]], "relaxed_in": "r²SCAN", "starting_structure": "a calculated one from the Materials Project"}, "values": {"net_doping_per_cm3": [1e+18, 1e+19, 1e+20, 1e+21], "seebeck_coefficient_microvolt_per_K": {"300 K": [-614, -417, -224, -76], "600 K": [70, -352, -305, -127], "900 K": [130, 73, -242, -154]}, "seebeck_coefficient_with_scattering_by_density_of_states_microvolt_per_K": {"300 K": [-565, -368, -178, -37], "600 K": [59, -322, -256, -91], "900 K": [209, 156, -181, -125]}, "seebeck_coefficient_by_axis_microvolt_per_K": {"best conducting": {"300 K": [-622, -425, -231, -82], "600 K": [402, -485, -314, -133], "900 K": [352, 304, -333, -160]}, "second": {"300 K": [-590, -393, -198, -53], "600 K": [-479, 2, -267, -102], "900 K": [-393, -349, 49, -126]}, "third": {"300 K": [-612, -415, -225, -68], "600 K": [-375, -358, -302, -115], "900 K": [-271, -291, -278, -148]}}, "conductivity_over_relaxation_time_1e18_per_ohm_m_s": {"300 K": [0.022, 0.22, 2.1, 17], "600 K": [0.15, 0.23, 1.8, 16], "900 K": [1.2, 1.2, 1.9, 14]}, "conductivity_over_relaxation_time_by_axis_1e18_per_ohm_m_s": {"best conducting": {"300 K": [0.046, 0.46, 4.5, 40], "600 K": [0.27, 0.45, 4.1, 37], "900 K": [2.6, 2.3, 3.9, 33]}, "second": {"300 K": [0.015, 0.15, 1.4, 8.0], "600 K": [0.14, 0.17, 0.96, 6.8], "900 K": [0.97, 1.1, 1.3, 5.7]}, "third": {"300 K": [0.0049, 0.048, 0.47, 3.7], "600 K": [0.024, 0.056, 0.41, 3.4], "900 K": [0.14, 0.16, 0.42, 3.0]}}, "undoped_seebeck_coefficient_microvolt_per_K": {"300 K": 184, "600 K": 151, "900 K": 136}, "undoped_seebeck_coefficient_with_scattering_by_density_of_states_microvolt_per_K": {"300 K": -96, "600 K": 139, "900 K": 215}, "undoped_seebeck_coefficient_by_axis_microvolt_per_K": {"best conducting": {"300 K": 769, "600 K": 471, "900 K": 355}, "second": {"300 K": -875, "600 K": -525, "900 K": -397}, "third": {"300 K": -524, "600 K": -346, "900 K": -268}}, "undoped_conductivity_over_relaxation_time_1e18_per_ohm_m_s": {"300 K": 0.00042, "600 K": 0.15, "900 K": 1.2}, "undoped_conductivity_over_relaxation_time_by_axis_1e18_per_ohm_m_s": {"best conducting": {"300 K": 0.00079, "600 K": 0.3, "900 K": 2.6}, "second": {"300 K": 0.00038, "600 K": 0.13, "900 K": 0.96}, "third": {"300 K": 8.6e-05, "600 K": 0.022, "900 K": 0.14}}, "undoped_carriers_of_each_sign_per_cm3": {"300 K": 8100000000000000.0, "600 K": 3.2e+18, "900 K": 2.8e+19}, "fermi_level_above_the_conduction_band_bottom_eV": {"300 K": [-0.12, -0.06, 0.0, 0.12], "600 K": [-0.23, -0.18, -0.06, 0.1], "900 K": [-0.24, -0.23, -0.14, 0.07]}, "conductivity_mass_in_electron_masses": {"300 K": [1.3, 1.3, 1.3, 1.6], "600 K": [1.5, 1.5, 1.6, 1.8], "900 K": [1.8, 1.8, 1.8, 2.0]}, "seebeck_mass_in_electron_masses": {"300 K": [2.6, 2.6, 2.5, 2.6], "600 K": [2.5, 2.5, 2.5, 2.4], "900 K": [2.3, 2.3, 2.3, 2.1]}, "highest_power_factor_over_relaxation_time_1e10_W_per_m_K2_s": {"300 K": 12, "600 K": 27, "900 K": 34}, "doping_at_that_power_factor_per_cm3": {"300 K": 3e+20, "600 K": 6e+20, "900 K": 8e+20}, "seebeck_coefficient_at_that_power_factor_microvolt_per_K": {"300 K": -151, "600 K": -163, "900 K": -172}, "gap_of_these_bands_eV": 0.51}, "ground_state": {"method": "r²SCAN", "program": "dft", "energy_above_hull_meV_per_atom": 0, "magnetic_order": "none"}, "notes_on_the_results": {"notes": ["The bands are r²SCAN's, corrected by a fit to HSE06's own levels at 68 k-points. Near the edges the fit misses a point that is left out of it by about 15 meV, on average.", "The bands have a gap of 0.51 eV, against an overlap of 0.07 eV in r²SCAN with spin–orbit coupling. HSE06 was made self-consistent on a thin k-mesh, which can widen a narrow gap by about 0.05 eV.", "Within 0.3 eV of their bottom, the conduction bands have minima at a point near k = (0.19, −0.43, 0.36) (2 valleys). Here k is in the reciprocal axes of the conventional cell. Valleys with a barrier of under 15 meV between them count as one.", "If the real crystal has a gap, even HSE06 may leave it too narrow or closed, since the structure was relaxed without one, which can move the bonds that set it.", "The undoped crystal's own electrons and holes change the coefficient by 10 μV/K or more up to 10¹⁹ per cm³ at 600 K and up to 10²⁰ at 900 K, and the second set's often at heavier doping and lower temperature too. Those values, of which some even have their sign reversed, hang on the gap, and on giving electrons and holes the same relaxation time.", "The undoped values hang on the gap, and the coefficient above all on the assumption that electrons and holes have the same relaxation time. At 300 K the two sets disagree even in its sign, so the bands alone don't settle it. At 300 K they hold only for a perfect crystal, since a real one's defects can outnumber so few carriers."]}, "run_times": {"this_property": ["r²SCAN+SOC single point with band energies, 13 runs (14 atoms, 294 k-points): from 41 s (bands at 14 k-points) to 99 s (bands at 77 k-points) on 16 vCPUs (AMD EPYC), summing to 14 min.", "Gaussian-process model of a hybrid's correction to the bands, 5 runs: 1 to 2 s each on 4 vCPUs (Intel Xeon), summing to 9 s.", "HSE06+SOC single point with band energies, 5 runs (14 atoms, 3×3×3 k-mesh, light settings): from 2.0 min to 3.7 min (both of those: bands at 9 k-points) on 16 vCPUs, summing to 14 min.", "BoltzTraP2, band interpolation and Boltzmann transport (14 atoms, 5 bands, 661 irreducible k-points): 10 s on 4 vCPUs (Intel Xeon).", "BoltzTraP2, band interpolation and search for valleys (14 atoms, 5 bands, 661 irreducible k-points): 8 s on 4 vCPUs (Intel Xeon).", "Together these used 7.6 vCPU-hours."]}}